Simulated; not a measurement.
{"formula": "BiCoO(PO4)", "space_group": "P2_1/c", "property": "dielectric response", "method": {"name": "r²SCAN+U (U = 2.3 eV on Co) finite displacements for the vibrations and the Born charges, by forces and Berry phases, and HSE06 perturbation theory for the electronic permittivity, at 0 K, in its magnetic order", "program": "dft", "known_error": "In our tests of this method on magnetic insulators in which HSE06 gave a value, most of them with a U, the electronic permittivity was typically 5% from the measured one (12 crystals, whose mean errors reached 10%), and the static one typically 7% (15, many measured at room temperature, whose mean errors reached 21%)."}, "notes": ["Perturbation theory here doesn't take r²SCAN with spin, so the electronic permittivity is HSE06's, on the same structure.", "The indices and the reflectance, at normal incidence, hold well below the gap and above the vibrations, and the polarisability is by Clausius and Mossotti's relation. A single permittivity is a mean over directions, and the single index and the reflectance follow from the mean electronic permittivity. The principal indices are listed lowest first, and the birefringence is their spread.", "Tensors have x along a and y in the plane of a and b, and a Born tensor is that of the atom at its site's listed position, with a row for each direction of the field. An element's sites are numbered in the structure's order.", "The listed frequencies are harmonic, at Γ and transverse, with each degenerate set given once. Stability away from Γ wasn't calculated.", "The values leave out spin–orbit coupling.", "The remaining notes are on the crystal's structure and ground state.", "In our tests on oxides, the gap in r²SCAN with a U missed measured ones by 0.5 eV on average, and was about as often too wide as too narrow.", "With spin–orbit coupling a gap in r²SCAN+U is usually too narrow, so it needn't be nearer the real one than the gap without.", "r²SCAN+U can choose the wrong magnetic order, or give one to a crystal that really has none."], "caution": "The crystal's structure or ground state is in some doubt; see the notes after the results.", "values": {"static_permittivity": 13.5, "electronic_permittivity": 3.69, "ionic_permittivity": 9.78, "refractive_index": 1.92, "principal_refractive_indices": [1.886, 1.933, 1.944], "birefringence": 0.058, "reflectance_below_the_gap": 0.099, "electronic_polarisability_Å3_per_formula_unit": 11.6, "static_permittivity_tensor": [[12.1, 0, -2.1], [0, 16.9, 0], [-2.1, 0, 11.5]], "electronic_permittivity_tensor": [[3.65, 0, -0.09], [0, 3.78, 0], [-0.09, 0, 3.64]], "born_charges_e": [{"site": "Bi", "mean": 4.09, "tensor": [[3.91, -0.35, -0.41], [-0.72, 4.59, -0.1], [-0.34, -0.14, 3.79]]}, {"site": "Co", "mean": 2.38, "tensor": [[2.73, 0.12, 0.24], [0.07, 2.11, -0.09], [0.17, -0.1, 2.29]]}, {"site": "P", "mean": 3.81, "tensor": [[2.87, -0.17, -0.54], [-0.42, 4.38, 0.11], [-0.44, -0.23, 4.17]]}, {"site": "O1", "mean": -1.92, "tensor": [[-1.88, 0.15, -0.46], [0.04, -2.07, -0.18], [-0.51, -0.06, -1.8]]}, {"site": "O2", "mean": -2.1, "tensor": [[-2.39, 0.1, 0.43], [-0.05, -1.7, -0.56], [0.31, -0.64, -2.2]]}, {"site": "O3", "mean": -2.12, "tensor": [[-2.09, -0.04, 0.53], [-0.03, -1.68, 0.82], [0.64, 0.83, -2.58]]}, {"site": "O4", "mean": -2.09, "tensor": [[-1.73, 0.24, 0.64], [0.33, -2.37, -0.98], [0.63, -1.13, -2.17]]}, {"site": "O5", "mean": -2.05, "tensor": [[-1.42, 0.19, -0.41], [0.08, -3.25, -0.02], [-0.47, 0.02, -1.49]]}], "infrared_active_frequencies_cm-1": [47, 60, 98, 100, 121, 123, 129, 134, 153, 165, 181, 186, 190, 200, 210, 217, 223, 233, 253, 277, 283, 346, 353, 381, 395, 433, 438, 454, 460, 514, 519, 533, 547, 559, 565, 583, 601, 950, 957, 985, 989, 1021, 1022, 1034, 1046], "permittivity_that_each_adds": [0.13, 0.1, 0.06, 0.16, 0.69, 0.53, 1.41, 1.43, 0.23, 0.0, 0.51, 0.25, 0.16, 0.75, 0.23, 0.35, 0.19, 0.15, 0.03, 0.33, 0.01, 0.09, 0.49, 0.11, 0.01, 0.03, 0.09, 0.0, 0.23, 0.06, 0.17, 0.05, 0.09, 0.08, 0.0, 0.05, 0.02, 0.01, 0.0, 0.09, 0.03, 0.14, 0.17, 0.07, 0.02], "other_optical_frequencies_cm-1": [73, 76, 83, 86, 91, 119, 125, 128, 141, 143, 148, 171, 172, 194, 198, 201, 203, 219, 221, 222, 252, 268, 292, 293, 337, 338, 393, 407, 434, 445, 465, 470, 531, 542, 558, 561, 582, 598, 603, 607, 955, 957, 983, 991, 996, 1000, 1020, 1106], "highest_polar_longitudinal_frequency_cm-1": 1117}, "structure": {"cell": {"a": 5.235, "b": 11.307, "c": 7.555, "beta": 113.29}, "sites": [["Bi", "4e", 0.075, 0.0992, 0.1902], ["Co", "4e", 0.4417, 0.0838, 0.817], ["P", "4e", 0.1892, 0.6513, 0.9765], ["O", "4e", 0.1287, 0.1723, 0.6114], ["O", "4e", 0.2388, 0.0222, 0.9843], ["O", "4e", 0.2706, 0.5821, 0.1666], ["O", "4e", 0.283, 0.5811, 0.8375], ["O", "4e", 0.3184, 0.7238, 0.5105]], "relaxed_in": "r²SCAN+U (U = 2.3 eV on Co)", "starting_structure": "a measured one from the Crystallography Open Database"}, "ground_state": {"method": "r²SCAN+U", "program": "dft", "energy_above_hull_meV_per_atom": 0, "magnetic_order": "antiferromagnetic"}, "notes_on_the_results": {"notes": ["Of the 9.78 that the ions add to the mean permittivity, 1.43 comes from the vibration at 134 cm⁻¹ (kinetic energy 41% O, 25% Bi, 20% Co and 14% P) and 1.41 from that at 129 cm⁻¹ (53% O, 28% Bi and 14% Co). The lowest vibration that adds 0.1 or more is at 47 cm⁻¹ (68% Bi, 15% Co and 12% O), and adds 0.13. The polar vibrations' mean frequency, weighted by what each adds and taken over inverse squares, is 148 cm⁻¹.", "The lowest optical vibration's kinetic energy is 68% Bi, 15% Co and 12% O, and the highest one's 58% O and 42% P.", "The structure's symmetry forbids piezoelectricity.", "For comparison, the crystal was relaxed again and calculated wholly in PBEsol, with a U of 3.32 eV on Co. Its volume there is 0.7% smaller. Its gap on the k-mesh is then 3.01 eV. That gives a mean electronic permittivity of 4.27 and a static one of 14.0, with the lowest vibration at 48 cm⁻¹. That relaxation, and any run in PBEsol with phonons or Berry phases, count in this record's times, but not in its values.", "The remaining notes are on the crystal's structure and ground state.", "The ground state's band edges weren't searched for again with spin–orbit coupling, so its gap with that may be too wide."]}, "run_times": {"this_property": ["r²SCAN+U finite-difference Γ-point phonons with their ground state (64 atoms, 12 k-points, spin-polarised): 88 min on 16 vCPUs (Intel Xeon 6975P-C).", "r²SCAN+U single point with Berry-phase polarisation, 24 runs (64 atoms, 18 k-points, spin-polarised): 2.2 to 12 min each on 4 vCPUs, summing to 2.5 h.", "r²SCAN+U single point with Berry-phase polarisation, 19 runs (64 atoms, 18 k-points, spin-polarised): 53 s to 4.8 min each on 16 vCPUs, summing to 30 min.", "r²SCAN+U single point with Berry-phase polarisation, 6 runs (64 atoms, 18 k-points, spin-polarised): 6 to 7 s each on one H100 GPU, summing to 39 s.", "HSE06 single point (64 atoms, 4 k-points, spin-polarised): 37 min on 16 vCPUs (AMD EPYC).", "HSE06 DFPT permittivity and Born charges with their ground state (64 atoms, 4 k-points, further k-points of its own for the field's response, spin-polarised): 15 min on 32 vCPUs (AMD EPYC).", "PBEsol+U single point, 3 runs (64 atoms, spin-polarised): from 23 s (12 k-points) to 75 s (48 k-points) on 16 vCPUs (AMD EPYC), summing to 2.1 min.", "PBEsol+U search for the lowest filling of the orbitals (64 atoms, 4 k-points, spin-polarised, light settings): 3.5 min on 16 vCPUs (AMD EPYC).", "PBEsol+U relaxation (64 atoms, 12 k-points, spin-polarised, 6 steps): 56 s on 16 vCPUs (AMD EPYC).", "PBEsol+U single point with band energies, 3 runs (64 atoms, 48 k-points, spin-polarised): from 72 s (bands at 28 k-points) to 2.2 min (bands at 62 k-points) on 16 vCPUs (AMD EPYC), summing to 5.0 min.", "PBEsol+U DFPT Γ-point phonons, permittivity and Born charges with their ground state (64 atoms, 12 k-points, 48-point k-mesh for the field's response in a reduced basis, spin-polarised): 28 min on one H100 GPU.", "Together these used 62 vCPU-hours and 28 min of an H100."]}}